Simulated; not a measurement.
{"formula": "Y4ScIn2", "space_group": "R-3m", "property": "orbital make-up of the electronic states", "method": {"name": "r²SCAN, with Löwdin's projections of the states", "program": "our DFT code", "known_error": "In our tests on 61 crystals, our DFT code and VASP agreed within 0.05 eV on a centre and 1 point on a share nine times in ten, but another choice of orbitals often changes a share by 10 to 60% of itself, and typically moves a centre by 0.1 eV, or by 0.3 for an early metal's d and 0.7 for a metal's p."}, "notes": ["Our DFT code projects the states on free atoms' orbitals, made orthogonal by Löwdin's method, and our own script averages over energy, so counts and shares are approximate.", "A shell's centre is the mean energy of the middle 80% of its filled states, over all its element's atoms, and its marks are the means around their 10% and 90% points. Its count includes its share of the bonds, so a formally empty shell has one too.", "Energies are from the Fermi level, and states are counted down to −17 eV. A shell may have gaps between its marks, so its centre is a mean and needn't be a level. Weight in a distant band can pull a mark far out, and the centre too.", "Densities of states are of both spins, and are converged to about 5%, except beside narrow peaks and in dips. Those at the Fermi level are averaged over about 0.1 eV, so beside a steep edge they take in its tail.", "The rest of the states lies in shells that aren't named, such as most elements' outer s, or in no orbital, as between the atoms. Most metals' empty p shells aren't projected on, so their neighbours' counts and shares take in part of that weight.", "The d shells of Y and Sc are wide enough to take in part of the neighbours' states, so their weight in the filled states and at the Fermi level can be too high.", "These states are calculated without spin–orbit coupling, which would split In 5p.", "The remaining notes are on the crystal's structure and ground state.", "r²SCAN can give a metal moments that are too large, or that the real one lacks, and can choose the wrong order."], "values": {"filled_shells": {"Y 4d": {"electrons_per_atom": 2.1, "centre_eV": -1.29, "lower_mark_eV": -4.1, "upper_mark_eV": -0.3}, "Sc 3d": {"electrons_per_atom": 1.7, "centre_eV": -0.97, "lower_mark_eV": -3.1, "upper_mark_eV": -0.2}, "In 5s": {"electrons_per_atom": 1.2, "centre_eV": -5.84, "lower_mark_eV": -6.5, "upper_mark_eV": -4.3}, "In 5p": {"electrons_per_atom": 2.7, "centre_eV": -1.78, "lower_mark_eV": -3.1, "upper_mark_eV": -0.8}}, "states_at_the_fermi_level_per_eV_per_atom": 0.8, "mean_states_per_eV_per_atom_in_ranges_from_the_fermi_level": {"−1.5 to 0 eV": 0.94, "−0.3 to 0 eV": 0.67, "0 to 0.3 eV": 0.88, "0 to 1.5 eV": 1.0}, "shares_at_the_fermi_level_percent": {"Y 4d": 68, "Sc 3d": 20, "In 5p": 5, "the rest": 7}, "states_at_the_fermi_level_per_eV_per_atom_of_its_element": {"Y 4d": 0.95, "Sc 3d": 1.14, "In 5s": 0.006, "In 5p": 0.14}}, "structure": {"cell": {"a": 5.314, "c": 24.581}, "sites": [["Y", "6c", 0, 0, 0.1336], ["Y", "6c", 0, 0, 0.3968], ["Sc", "3a", 0, 0, 0], ["In", "6c", 0, 0, 0.2648]], "relaxed_in": "r²SCAN", "starting_structure": "a calculated one from the Alexandria database"}, "ground_state": {"method": "r²SCAN", "program": "our DFT code", "energy_above_hull_meV_per_atom": 94, "magnetic_order": "ferromagnetic"}, "notes_on_the_results": {"notes": ["Within 1.5 eV of the Fermi level the density of states, per eV and atom and averaged over about 0.1 eV, is highest (1.29) at −1.00 eV. It stays above half of that from −1.78 to −0.23 eV, which reaches beyond those 1.5 eV. Within 1.5 eV of the Fermi level it is lowest (0.64) at −0.20 eV."]}, "run_times": {"this_property": ["Our DFT code, r²SCAN single point with density of states (7 atoms, 8×8×8 k-mesh, 15×15×15 k-mesh for the density of states, spin-polarised): 84 s on 16 vCPUs (Intel Xeon)."]}}